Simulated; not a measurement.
{"formula": "CuC4ONH7Cl", "space_group": "C2/m", "property": "effective masses", "method": {"name": "r²SCAN+rVV10 without spin–orbit coupling or phonons, as the bare bands' conductivity masses, averaged over each edge's carriers at 300 K", "program": "The DFT code and BoltzTraP2 26.3.1"}, "notes": ["A carrier's mass is the harmonic mean over directions.", "The distance to the next band is the least at one k-point, among the states within 0.1 eV of the edge.", "Values are capped at 50 mₑ. A heavier mass is only rough, and the interpolation's noise can make it far too light.", "Coordinates of k are in the reciprocal axes of the conventional cell.", "The remaining notes are on the crystal's structure and ground state.", "r²SCAN binds monovalent Cu in halides too weakly against divalent Cu and the metal, by 0.3 to 0.5 eV for each Cu atom in our tests against measurement. So it makes the real CuCl, CuBr and CuI unstable, and halides with less Cu too stable.", "r²SCAN+rVV10 puts Cu's and Ag's filled d levels too high, so such a compound's gap is typically 0.6 to 1.1 eV too narrow, and can close."], "caution": "Some of these results are doubtful; see the notes after them.", "values": {"electron_mass_mₑ": 3.8, "electron_masses_by_direction_mₑ": {"at 9° from the normal to the ab plane": 2.5, "along b": 3.4, "at 9° from a": 11}, "electron_density_of_states_mass_mₑ": 4.1, "effective_density_of_conduction_states_at_300_K_per_cm3": 2.1e+20, "conduction_bottom_at": "zone-boundary point k = (1, 0, 0)", "distance_to_the_next_conduction_band_eV": 0.24, "hole_mass_mₑ": 7.4, "hole_masses_by_direction_mₑ": {"along c": 2.7, "normal to the bc plane": "over 50", "along b": "over 50"}, "hole_density_of_states_mass_mₑ": 13, "effective_density_of_valence_states_at_300_K_per_cm3": 1.1e+21, "valence_top_at": "near k = (0, 0.33, 0)", "distance_to_the_next_valence_band_eV": 0.2}, "structure": {"cell": {"a": 11.494, "b": 8.53, "c": 8.085, "beta": 130.55}, "sites": [["N", "4i", 0.0831, 0, 0.7338], ["H", "4i", 0.3261, 0, 0.9474], ["H", "8j", 0.0718, 0.2435, 0.6993], ["H", "8j", 0.1738, 0.1485, 0.6328], ["H", "8j", 0.2432, 0.104, 0.0403], ["Cu", "4i", 0.0883, 0, 0.2454], ["C", "4i", 0.2342, 0, 0.9545], ["C", "4i", 0.2898, 0, 0.4607], ["C", "8j", 0.0719, 0.1414, 0.6182], ["O", "4i", 0.4201, 0, 0.5943], ["Cl", "4g", 0, 0.2106, 0]], "relaxed_in": "r²SCAN+rVV10", "starting_structure": "a measured one from the Crystallography Open Database"}, "ground_state": {"method": "r²SCAN+rVV10", "program": "dft", "energy_above_hull_meV_per_atom": 221, "magnetic_order": "none"}, "notes_on_the_results": {"notes": ["Holes, whose edge lies at a point near k = (0, 0.33, 0): 2.66 mₑ along c, 69 normal to the bc plane and 76 along b, with a harmonic mean of 7.43. Their density-of-states mass, with all bands and valleys, is 12.5 mₑ. At the edge's own wavevector, the next band lies 0.43 eV lower. Among the states within 0.1 eV of the edge, that vertical distance falls to about 0.20 eV.", "HSE06 puts the valence top at Γ, so the holes' masses may differ from these.", "The remaining notes are on the crystal's structure and ground state.", "Its volume ends 5% smaller than in the measured structure from which it began. The calculation leaves out thermal and zero-point expansion."], "on_the_method": {"known_error": "We have no test on bands as narrow as its electrons' and holes', whose masses depend strongly on the functional, and whose real carriers often hop as small polarons."}}, "run_times": {"this_property": ["r²SCAN+rVV10 single point with band energies, 4 runs (30 atoms, 32 k-points): from 10 s (bands at 55 k-points) to 26 s (bands at 320 k-points) on 16 vCPUs (AMD EPYC), summing to 81 s.", "r²SCAN+rVV10 single point with band energies (30 atoms, 32 k-points, bands at 1 k-point): 11 s on 4 vCPUs (AMD EPYC).", "BoltzTraP2, band interpolation and Boltzmann transport (30 atoms, 8 bands, 321 irreducible k-points): 8 s on 4 vCPUs (AMD EPYC).", "Together these used 23 vCPU-minutes."]}}